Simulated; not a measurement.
{"formula": "Ba2Pd3AuSn4", "space_group": "P-4m2", "property": "electron–phonon coupling and superconductivity", "method": {"name": "An attempt at harmonic phonons and their coupling to the electrons by linear response in r²SCAN, without spin–orbit coupling", "program": "dft", "known_error": "In our tests, several metals that have been made had an imaginary phonon in PBEsol, and of the 48 that didn't, three had one in r²SCAN."}, "structure": {"cell": {"a": 4.776, "c": 10.905}, "sites": [["Ba", "2g", 0, 0.5, 0.247], ["Pd", "1a", 0, 0, 0], ["Pd", "2g", 0, 0.5, 0.6236], ["Au", "1b", 0.5, 0.5, 0], ["Sn", "1c", 0.5, 0.5, 0.5], ["Sn", "1d", 0, 0, 0.5], ["Sn", "2g", 0, 0.5, 0.8747]], "relaxed_in": "r²SCAN", "starting_structure": "a calculated one from the Alexandria database"}, "values": {"electron_phonon_coupling_lambda": null, "superconducting_temperature_K": null}, "ground_state": {"method": "r²SCAN", "program": "dft", "energy_above_hull_meV_per_atom": 7, "magnetic_order": "none"}, "notes_on_the_results": {"notes": ["No value is given. In r²SCAN it has an imaginary harmonic phonon, of 3.2i meV at Γ. The crystal may distort, or be held by its atoms' own motion, or the functional may be wrong. A mode this small can also come from too few k-points. Over the two modes of that frequency, Pd has 36% of the atoms' mean square displacement, Sn 36% and Au 25%. That displacement is 100% in the plane of a and b. Of the mean square motion between Pd and its nearest neighbours (Sn), 1% is along the bonds and the rest across them. Spin–orbit coupling is left out, which may matter with Au."]}, "run_times": {"this_property": ["r²SCAN single point, 2 runs (10 atoms): 14 s (75 k-points) and 38 s (384 k-points) on 4 vCPUs (Intel Xeon).", "r²SCAN relaxation (10 atoms, 144 k-points, 2 steps): 23 s on 4 vCPUs (Intel Xeon).", "r²SCAN DFPT electron–phonon coupling with its ground state, Boltzmann resistivity and Eliashberg equations, stopped early after an imaginary phonon (10 atoms, 64 k-points, 8-point q-mesh): 2.8 min on 60 vCPUs (Intel Xeon).", "Together these used 2.9 vCPU-hours."]}}